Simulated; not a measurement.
{"formula": "MgFeV(P2O7)2", "space_group": "P1", "property": "refractive index and optical absorption", "method": {"name": "r²SCAN+U by independent particles, moved to HSE06's gap, without excitons, local fields, phonons or spin–orbit coupling", "program": "dft", "known_error": "We have no test on magnets, and in our tests on 54 other crystals with direct gaps over 1.2 eV, it missed the refractive index measured below the gap by 3% on average."}, "notes": ["In a magnet one shift for all transitions is crude, and those within an ion's own shell, which colour many such crystals, are missing.", "The onsets share the error of HSE06's gap. In our tests on 44 magnetic insulators of 3d metals, HSE06 missed the measured gap, mostly an edge of absorption, by 0.7 eV on average, and was usually too wide.", "The remaining notes are on the crystal's structure and ground state.", "In our tests on oxides, the gap in r²SCAN with a U missed measured ones by 0.5 eV on average, and was about as often too wide as too narrow.", "r²SCAN+U can choose the wrong magnetic order, or give one to a crystal that really has none."], "structure": {"cell": {"a": 4.885, "b": 6.869, "c": 8.221, "alpha": 90.1, "beta": 88.61, "gamma": 70.92}, "sites": [["Mg", "1a", -0.0029, -0.0074, 0.008], ["Fe", "1a", 1.0106, 0.9633, 0.62], ["V", "1a", 0.5788, 0.4294, 0.1441], ["P", "1a", 0.0273, 0.6087, 0.9163], ["P", "1a", 0.186, 0.1787, 0.3214], ["P", "1a", 0.4156, 0.2078, 0.8171], ["P", "1a", 0.5956, 0.7805, 0.4143], ["O", "1a", 0.0677, 0.1872, 0.4927], ["O", "1a", 0.1993, 0.6616, 0.0549], ["O", "1a", 0.2014, 0.0881, 0.8295], ["O", "1a", 0.2373, 0.4464, 0.794], ["O", "1a", 0.3311, 0.3364, 0.2885], ["O", "1a", 0.4051, 0.7868, 0.5632], ["O", "1a", 0.4187, 0.9542, 0.2873], ["O", "1a", 0.5719, 0.1964, 0.9801], ["O", "1a", 0.6193, 0.1539, 0.6735], ["O", "1a", 0.6688, 0.5848, 0.3136], ["O", "1a", 0.7928, 0.5265, 0.9728], ["O", "1a", 0.8701, 0.8267, 0.4516], ["O", "1a", 0.9178, 0.8097, 0.8217], ["O", "1a", 0.9593, 0.1836, 0.1924]], "relaxed_in": "r²SCAN+U (U = 2.5 eV on Fe and 1 eV on V)", "starting_structure": "a calculated one from the Materials Project"}, "values": {"refractive_index_at_long_wavelengths": 1.68, "electronic_permittivity": 2.81, "refractive_index_at_589_nm": 1.7, "refractive_index_at_589_nm_by_polarisation": {"at 57° from b": 1.66, "at 41° from c": 1.72, "at 35° from a": 1.74}, "birefringence_at_long_wavelengths": 0.069, "birefringence_at_589_nm": 0.08, "abbe_number": 28, "onset_of_direct_absorption_at_1_per_μm_eV": 2.92, "onset_above_band_gap_eV": 0.0, "onset_of_direct_absorption_at_10_per_μm_eV": 4.57, "direct_absorption_at_589_nm_per_μm": 0, "efficiency_of_an_ideal_solar_cell_0.5_μm_thick_by_direct_absorption_percent": 1.7}, "ground_state": {"method": "r²SCAN+U", "program": "dft", "energy_above_hull_meV_per_atom": 26, "magnetic_order": "antiferromagnetic"}, "notes_on_the_results": {"notes": ["Every transition is moved up by 1.31 eV, which makes the least direct gap 2.92 eV, as in HSE06. That is also its band gap, to within 0.02 eV.", "The transition across r²SCAN+U's least direct gap is weak: its Kane energy 2|p|²/m is 0.01 eV, as a mean over polarisations. That is summed over the 2 transitions within about 0.03 eV of the lowest. No transition at that point up to 3.0 eV higher has a mean Kane energy of 1 eV.", "Some polarisation reaches 1 per μm at 2.92 eV, and each has done so by 3.97 eV. But they don't all reach it at once until 4.53 eV.", "Up to 10 eV, the mean ε₂, smoothed by 0.1 eV, has peaks of 1.1 at 4.7 eV, 1.1 at 5.3 eV and 1.1 at 6.6 eV.", "Sunlight (AM1.5G) offers 2.4 mA/cm² above the band gap of 2.91 eV, of which a film 500 nm thick on a mirror, with no reflection at its front, absorbs 0.7. With only the radiative loss of a perfect absorber with that gap, a film's efficiency would be 1.7%."]}, "run_times": {"this_property": ["HSE06 single point with band energies (42 atoms, 18 k-points, bands at 8 k-points, spin-polarised): 2.2 min on 32 vCPUs (AMD EPYC).", "r²SCAN+U single point with independent-particle optics (42 atoms, 80 k-points, 40-point k-mesh for the optics, 279 bands, k·p interpolation between the k-points, spin-polarised): 3.6 min on 16 vCPUs (AMD EPYC).", "r²SCAN+U single point with independent-particle optics (42 atoms, 80 k-points, 1 k-point for the optics, 78 empty bands, spin-polarised): 3.0 min on 16 vCPUs (AMD EPYC).", "Together these used 2.9 vCPU-hours."]}}